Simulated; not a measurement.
{"film": "amorphous In–Ga–Zn oxide (In:Ga:Zn = 2:1:1)", "defect": "one added H", "method": "Plane-wave PAW DFT in VASP 6.6.1, with the potentials In_d, Ga_d_GW, Zn, O and H, at 450 eV, in a periodic amorphous cell of about 72 metal atoms, made self-consistent at the one k-point (¼, ¼, ¼). Each run begins with a rough one in PBEsol, which in a charged cell gives a BRMIX warning, as it starts from neutral atoms. Every run is a single point at a structure that r²SCAN relaxed in our DFT code, in a cell that a learned potential had quenched. A defect's structure is a minimum from a search about one site. It needn't be the lowest there, nor its charge the stable one. The cell has one defect for about 100 O, and a uniform background cancels any charge. Its O are matched to the perfect film's by the least movement, which also names any vacant site, and a distance from the defect is from the nearest of that site and its H. r²SCAN and LAK are meta-GGAs, and HSE06 is a screened hybrid. A shift is a core electron's binding energy, as XPS sees it, less its element's mean in the perfect cell. An initial-state shift has no hole, and is that of the depth of r²SCAN's 1s level, for the metals too. A shift with the hole comes from the cost in total energy of taking an electron from one atom's O 1s, In 3d, Ga 2p or Zn 2p shell and out of the cell, while the valence electrons relax, without spin, and the atoms and the other core electrons are held. That cost less the 1s level's depth is set against its mean over eight O, or two atoms of that metal, drawn at random from the perfect cell, and the difference is added to the initial-state shift. A defect's cell is aligned with the perfect one on the levels of the half of the atoms that lie furthest from the defect. The atoms described are any hydroxyl's O, the nearest metal to any H on metal and, where electrons are trapped, the nearby metal or pair of metals whose spheres gain most s electrons in r²SCAN. Beside an H, those must also match the metals that hold the electrons in our DFT code. If that leaves no O or no metal, the most changed one is added, which is that within 4 Å whose 1s level the defect moves most, up or down. In, Ga and Zn count as bonded to O within 2.65, 2.35 and 2.5 Å, and to H within 2.45, 2.2 and 2.25, and H to O within 1.3.", "film's_making": "The film is modelled by 8 cubic, periodic and stoichiometric cells of 171 atoms, with no surface and no hydrogen of their own. A learned potential cooled each from a melt, at 10 K/ps from 1,900 to 700 K, at no pressure. r²SCAN relaxed the cells to zero pressure, though a cube keeps a shear stress of about 1 GPa, and aged them: it put a vacancy (neutral, and +2) or a proton at each O, or a hydride beside each metal atom, relaxed, undid that and relaxed again, and kept any form that was over 0.04 eV lower with no O–O or metal–metal bond. A wider search can still find lower ones. A sputtered or ALD film isn't made so, and its structure may differ.", "known_errors": "An initial-state shift can have the wrong sign beside a defect: in our first 450 or so defects, r²SCAN's hole added 0.4 to 1.0 eV at a hydroxyl, and took 0.3 to 1.0 eV from a metal with trapped electrons, 0.2 ± 0.1 from a hydride's metal and 0.1 ± 0.2 from an O beside a vacancy. Beside a charged defect that was alone, with no free carriers, the shifts would be roughly 0.2 eV higher for each positive charge and lower for each negative one, which can be 100% of them, and that isn't added. The few drawn atoms leave the zero of the shifts with a hole unsure by about 0.04 eV, or 8% of a shift of 0.5 eV. In five defects' cells, a cutoff of 600 eV or four k-points moved r²SCAN's shifts by at most 0.01 eV, or 2% of their mean size. Between gases, such shifts were within about 5% of those of PySCF with all electrons, though each metal had only two or three gases. No larger cell was tried, and no second code has repeated a film.", "lab_check": "Against hydroxyls' measured O 1s shifts in eight crystalline hydroxides and oxyhydroxides, r²SCAN's were 14% (0.16 eV) off on average, mostly too small, which passes our bar of 25%. LAK's and HSE06's were 12% off. In amorphous InGaZnO₄, ZnGa₂O₄ and ZnAl₂O₄, seven separations of O 1s from a metal's line, less the same in that metal's own oxide, were 92% (0.23 eV) off in r²SCAN, which misses that bar, though the sources themselves scatter by 0.1 to 0.3 eV. The shifts of metal–metal bonds in GaSe and InSe had the right sign and were 33% too small, but are too few for a test. No shift at a vacancy or a hydride was checked.", "series": "XPS shifts: added H atoms in amorphous In–Ga–Zn oxide (In:Ga:Zn = 2:1:1)", "cell": {"name": "cell 7, site 149, from a later search", "atoms_with_no_defect": "In36 Ga18 Zn18 O99", "side_Å": 13.11, "film's_density_g/cm³": 6.1}, "charge": "+1", "hydrogen_is": "a hydroxyl", "atoms_within_4_Å_of_the_defect_or_described_below,_by_their_numbers_in_this_cell,_xyz_in_Å": "H 171: 0.00 0.00 0.00; O 78: 0.19 0.87 -0.42; O 149: -0.08 -1.77 1.05; O 120: -1.71 0.15 1.90; Zn 56: -0.30 1.04 -2.35; O 108: 0.74 -2.05 -1.51; In 29: 2.40 1.22 -0.12; O 76: 2.14 0.15 1.72; In 2: -0.96 2.84 0.29; In 32: -2.89 -0.77 0.46; In 21: 1.98 -1.93 1.27; In 33: 0.66 1.02 2.95; O 102: 0.70 2.77 1.64; Zn 67: -1.07 -1.60 2.69; O 138: -1.24 -0.51 -3.14; O 163: -1.24 2.68 -1.77; In 28: -0.33 -3.42 -0.30; O 82: 2.98 -0.07 -1.75; O 92: -2.41 -2.74 -0.13; Ga 43: -0.28 -2.07 -3.06; O 142: 2.28 2.56 -1.70", "about_this_form": ["The film doesn't go back once this defect is undone, so its changes include a lasting rearrangement."], "atoms": [{"line": "O 1s of atom 78", "is": "a hydroxyl's O", "neighbours_(and_how_many_O_each_metal_has)": "Zn at 2.00 Å (4 O), In at 2.26 Å (5 O), In at 2.40 Å (5 O); H at 0.983 Å", "from_the_defect_Å": 0.98, "in_the_perfect_film": "Zn at 2.06 Å (4 O), In at 2.16 Å (5 O), In at 2.20 Å (6 O), In at 2.22 Å (6 O)", "moved_from_there_Å": 0.36, "initial-state_shift_in_r²SCAN_eV": 0.69, "of_which_the_change_from_the_perfect_film_eV": 0.81, "shift_with_the_hole_eV": {"r²SCAN": 1.29, "LAK": 1.4, "HSE06": 1.29}}, {"line": "In 3d of atom 2", "is": "the most changed metal within 4 Å", "neighbours": "O at 2.06, 2.09, 2.14, 2.16 and 2.40 Å; nearest metal Zn at 3.26 Å", "from_the_defect_Å": 3.02, "in_the_perfect_film": "O at 2.10, 2.11, 2.15, 2.20, 2.27 and 2.60 Å; nearest metal Zn at 3.15 Å", "moved_from_there_Å": 0.34, "initial-state_shift_in_r²SCAN_eV": 0.12, "of_which_the_change_from_the_perfect_film_eV": 0.37, "shift_with_the_hole_eV": {"r²SCAN": 0.07, "LAK": 0.08, "HSE06": 0.09}}], "other_atoms_within_4_Å": {"columns": "the atom (and its neighbours), its distance from the defect in Å, its initial-state shift in r²SCAN, and the change in that from the perfect film, in eV", "rows": ["O 149 (In2Zn, was In3Zn) 2.06 -0.88 -0.42", "O 120 (In2Zn, was In3Zn) 2.56 -0.07 -0.35", "Zn 56 (4 O) 2.59 0.09 0.08", "O 108 (In2Ga) 2.65 -0.48 -0.29", "In 29 (5 O) 2.69 0.03 -0.31", "O 76 (In4) 2.75 0.31 -0.02", "In 32 (4 O) 3.02 0.43 -0.02", "In 21 (5 O) 3.04 -0.22 -0.11", "In 33 (5 O, was 6 O) 3.19 0.67 0.17", "O 102 (In3, was In4) 3.29 0.36 0.33", "Zn 67 (4 O) 3.30 -0.35 -0.15", "O 138 (GaZn2) 3.41 0.20 0.02", "O 163 (InGaZn) 3.44 -0.01 0.33", "In 28 (6 O, was 5 O) 3.45 -0.34 -0.22", "O 82 (In3) 3.45 -0.45 -0.48", "O 92 (In4) 3.65 0.47 -0.27", "Ga 43 (4 O) 3.70 -0.11 0.04", "O 142 (In3, was In4) 3.82 -0.45 -0.46"]}, "initial-state_shifts_in_r²SCAN_of_the_cell's_98_O_other_than_a_hydroxyl's": {"mean_change_from_the_perfect_film_of_the_10_within_4_Å_eV": -0.16, "greatest_eV": {"here": 0.98, "at_the_same_sites_in_the_perfect_film": 0.89}, "number_over_+0.8_eV": {"here": 1, "at_the_same_sites_in_the_perfect_film": 2}}, "rough_addition_to_the_shifts_beside_the_defect_if_it_were_alone,_with_no_background_or_free_carriers,_as_a_point_charge_in_the_film's_calculated_static_permittivity_eV": 0.18, "mean_seconds_for_one_hole_on_16_vCPUs,_with_the_last_two_starting_from_r²SCAN's_orbitals": {"the start in PBEsol": 276, "r²SCAN": 381, "LAK": 468, "HSE06": 3034}, "run_times": ["r²SCAN ground state, with core levels and field gradients, in VASP, 2 runs (171 to 172 atoms): 566 to 644 s each on 16 vCPUs (AMD EPYC, Intel Xeon).", "single points with a core hole in r²SCAN, then LAK, then HSE06, in VASP, 2 runs (172 atoms): 3,926 to 4,390 s each on 16 vCPUs (AMD EPYC).", "LAK ground state, with core levels and field gradients, in VASP (172 atoms): 787 s on 16 vCPUs (Intel Xeon).", "HSE06 ground state, with core levels and field gradients, in VASP (172 atoms): 2,777 s on 16 vCPUs (AMD EPYC)."]}